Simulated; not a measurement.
{"formula": "FeZr3F15", "space_group": "R-3c", "property": "magnetic ground state among collinear orders", "method": {"name": "r²SCAN+U (U = 2.5 eV on Fe)", "program": "dft", "known_error": "On oxides and halides with a U in our tests, it told rightly whether a magnet has a net moment or is an antiferromagnet in 158 of 184, missed measured ordered moments by 0.3 μB on average, and gave an order to 10 of 11 that really have none. Its competing phases and elements may have used any of our builds. Put on one zero, their energies agreed within 0.13 meV per atom in nine of ten, but about one magnetic run in fifty ended in another state."}, "notes": ["The moments are spins alone, and a site's is that within a sphere whose radius is about 0.4 of its atom's shortest bond.", "A label such as F3 counts that element's sites, in the structure's order.", "In our tests on five chlorides and bromides, the gap in r²SCAN with a U was up to 1.5 eV too narrow. We have tested no fluoride, whose gap may be several eV too narrow."], "caution": "Some of these results are doubtful; see the notes after them.", "structure": {"cell": {"a": 11.95, "c": 11.059}, "sites": [["Fe", "6a", 0, 0, 0.25], ["Zr", "18e", 0.432, 0, 0.25], ["F", "18e", 0.7077, 0, 0.25], ["F", "36f", 0.0579, 0.4808, 0.6227], ["F", "36f", 0.0734, 0.155, 0.1486]], "relaxed_in": "r²SCAN+U (U = 2.5 eV on Fe)", "starting_structure": "a guess, made by putting other elements into another crystal's structure, and relaxing or resizing it with learned potentials"}, "values": {"magnetic_order": "ferromagnetic", "kind_of_order_is_decided_in_this_method": false, "net_moment_μB_per_formula_unit": 5.0, "magnetisation_T": 0.26, "site_moments_μB": {"Fe": 4.14, "F3": 0.08}, "list_of_orders": [{"order": "spins opposed in half of the Fe–Fe pairs at 5.53 Å and half at 7.14 Å", "energy_meV_per_magnetic_atom": -0.1}, {"order": "spins opposed in none of the Fe–Fe pairs at 5.53 Å and 2/3 at 7.14 Å", "energy_meV_per_magnetic_atom": -0.1}, {"order": "spins opposed in all of the Fe–Fe pairs at 5.53 Å and 1/3 at 7.14 Å", "energy_meV_per_magnetic_atom": 0.0}, {"order": "spins opposed in all of the Fe–Fe pairs at 5.53 Å and all at 7.14 Å", "energy_meV_per_magnetic_atom": 0.0}, {"order": "parallel spins", "energy_meV_per_magnetic_atom": 0}]}, "ground_state": {"method": "r²SCAN+U", "program": "dft", "energy_above_hull_meV_per_atom": 5}, "notes_on_the_results": {"notes": ["By their coarse meshes of k-points, the list's energies can be several meV off.", "The lowest orders that were compared lie within 1 meV per magnetic atom of each other, so in this method the crystal would order only below about 10 K, if at all, unless other pairs of spins couple more strongly.", "The magnetic order is undecided, since the lowest states are too close to rank with confidence. One of them has opposed spins and no net moment, and the values are for another.", "This is the lowest state found from six collinear starts. The list's distances and energies, per Fe, are from rougher runs with fewer k-points, on the structure relaxed from parallel spins. The differences below zero are too small for those runs to tell, and the lowest had no final run. In the rougher runs, an opposed order at −0.1 meV per Fe has a gap in r²SCAN+U that is 0.08 eV wider than parallel spins'. The list leaves out the state without moments, which lies at +3748."]}}